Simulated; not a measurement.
{"formula": "BaSrCrO4", "space_group": "P2_1/m", "property": "band gap and magnetic moments under pressure", "method": {"name": "r²SCAN+U (U = 1 eV on Cr), from cells of slightly less and more volume with the shape and atoms relaxed, at 0 K", "program": "dft", "known_error": "In our tests of r²SCAN on nine mostly stiff crystals without moments, the gap's dE/d ln V was on average 1.0 eV from the measured one and its dE/dP 7 meV per GPa, though a soft crystal's error per GPa can be many times that, and those tests say nothing of a magnet's slopes."}, "notes": ["The remaining notes are on the crystal's structure and ground state.", "In our tests on oxides, the gap in r²SCAN with a U missed measured ones by 0.5 eV on average, and was about as often too wide as too narrow.", "r²SCAN+U can choose the wrong magnetic order, or give one to a crystal that really has none."], "caution": "Some of these results are doubtful; see the notes after them.", "values": {"gap_slope_with_pressure_meV_per_GPa": -10.2, "gap_slope_with_log_volume_eV": 0.56, "least_direct_gap_slope_with_log_volume_eV": 0.56, "log_moment_slope_with_log_volume": 0.06, "hydrostatic_bulk_modulus_GPa": 54.9}, "structure": {"cell": {"a": 5.899, "b": 5.859, "c": 7.255, "beta": 108.8}, "sites": [["Ba", "2e", 0.2108, 0.25, 0.4308], ["Sr", "2e", 0.3039, 0.25, 0.9613], ["Cr", "2e", 0.7498, 0.25, 0.8123], ["O", "2e", 0.9173, 0.25, 0.0597], ["O", "2e", 0.9351, 0.25, 0.6623], ["O", "4f", 0.4571, 0.5191, 0.2384]], "relaxed_in": "r²SCAN+U (U = 1 eV on Cr)", "starting_structure": "a calculated one from the Alexandria database"}, "ground_state": {"method": "r²SCAN+U", "program": "dft", "energy_above_hull_meV_per_atom": 49, "band_gap_eV": 2.06, "magnetic_order": "antiferromagnetic", "kind_of_order_is_decided_in_this_method": false}, "notes_on_the_results": {"notes": ["With 2% less and more volume (steps of 0.02 in ln V), and the shape and atoms relaxed, in the same magnetic order, the pressure changes by +1.14 and −1.05 GPa, which is a bulk modulus of 54.9 GPa. Each 1% of volume changes a by 0.35%, b by 0.53% and c by 0.05%, and the angles too.", "The r²SCAN+U gap changes by −13 meV when squeezed and by +9 meV when stretched, so dE/d ln V is 0.56 eV and dE/dP is −10.2 meV per GPa.", "The least direct gap changes by −13 meV when squeezed and by +10 meV when stretched, so its dE/d ln V is 0.56 eV and its dE/dP is −10.2 meV per GPa.", "The integral of the spin density's size, which is 0.31 μB per atom, changes by −0.12% when squeezed and by +0.11% when stretched, so d ln m/d ln V is 0.06.", "Its elastic constants didn't settle whether the structure is mechanically stable, and these results are for it with its symmetry kept.", "A slope of under 1 eV in the volume is within the method's error, so even its sign is unsure.", "The remaining notes are on the crystal's structure and ground state.", "The magnetic order is undecided, since the lowest states are too close to rank with confidence.", "The gap depends on the order: in r²SCAN+U and on the same k-points, another state, with a net moment of 2.0 μB per formula unit, has a gap that is 0.19 eV narrower."]}, "run_times": {"this_property": ["r²SCAN+U relaxation in a fixed cell, 11 runs (28 atoms, 80 k-points, spin-polarised): from 50 s (3 steps) to 1.9 min (5 steps) on 16 vCPUs (AMD EPYC), summing to 15 min.", "r²SCAN+U single point with band energies, 3 runs (28 atoms, 80 k-points, spin-polarised): from 53 s (bands at 49 k-points) to 79 s (bands at 65 k-points) on 16 vCPUs (AMD EPYC), summing to 3.1 min.", "Together these used 4.8 vCPU-hours."]}}